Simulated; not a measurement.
{"formula": "Li2VF5", "space_group": "C2/c", "property": "relaxed structure and formation energy", "method": {"name": "r²SCAN+U (U = 1 eV on V)", "program": "dft", "known_error": "On oxides and halides with a U in our tests, it missed measured formation enthalpies by 0.03 eV per atom and volumes by 1% on average. Its competing phases and elements may have used any of our builds. Put on one zero, their energies agreed within 0.13 meV per atom in nine of ten, but about one magnetic run in fifty ended in another state."}, "notes": ["A learned potential took the relaxation's first steps, and DFT finished it. No distortion of lower symmetry was looked for, except any that an order of spins or orbitals brings, so the crystal may be unstable against one.", "The hull is built from a list of measured and predicted phases of these elements, in the same method. Most of those were relaxed by a learned potential and then loosely by DFT, which in a few left the potential's cell as it was.", "The energies of the metals with a U, and of O₂, F₂ and Cl₂, each have a shift that is fitted to measured formation enthalpies.", "In our tests on fluorides of Cr and Co, the method favoured the metal's higher valence by about 0.2 eV per metal atom, which bears on the energy above the hull.", "A label such as F1 counts that element's sites, in the structure's order.", "The formation energy is relative to bcc Li, V's fitted energy and F₂'s fitted energy.", "The relaxed crystal is itself among the listed phases, one from the Materials Project.", "In our tests on five chlorides and bromides, the gap in r²SCAN with a U was up to 1.5 eV too narrow. We have tested no fluoride, whose gap may be several eV too narrow.", "r²SCAN+U can choose the wrong magnetic order, or give one to a crystal that really has none."], "caution": "Some of these results are doubtful; see the notes after them.", "structure": {"cell": {"a": 9.97, "b": 5.023, "c": 7.136, "beta": 111.03}, "sites": [["Li", "8f", 0.1367, 0.4895, 0.2325], ["V", "4a", 0, 0, 0], ["F", "4e", 0, 0.8113, 0.25], ["F", "8f", 0.0842, 0.3233, 0.4521], ["F", "8f", 0.1834, 0.1498, 0.1473]], "relaxed_in": "r²SCAN+U (U = 1 eV on V)", "before_relaxation": {"source": "a calculated one from the Materials Project", "space_group": "C2/c", "cell": {"a": 9.944, "b": 4.993, "c": 7.115, "beta": 111.11}, "sites": [["Li", "8f", 0.1369, 0.4933, 0.2359], ["V", "4a", 0, 0, 0], ["F", "4e", 0, 0.8083, 0.25], ["F", "8f", 0.0861, 0.3241, 0.453], ["F", "8f", 0.1835, 0.1536, 0.1481]]}}, "values": {"formation_energy_eV_per_atom": -3.203, "energy_above_hull_meV_per_atom": 2, "band_gap_eV": 1.96, "gap_is_direct": true, "least_direct_gap_eV": 1.96, "density_g_per_cm3": 3.18, "volume_Å3_per_atom": 10.42, "magnetic_order": "antiferromagnetic", "kind_of_order_is_decided_in_this_method": true, "net_moment_μB_per_formula_unit": 0.0, "dimensions_of_bonding": 3, "is_polar": false, "nearest_neighbours_Å": {"Li–F": 1.87, "V–F": 1.91}, "neighbours": {"Li": "6 F at 1.87 to 2.28 Å [LiF₆ octahedron, uneven bonds, angles 76 to 107°]", "V": "6 F (4 at 1.91 and 2 at 2.02 Å) [VF₆ octahedron, angles 84 to 96°]", "F1": "2 V at 2.02 Å and 2 Li at 2.15 Å", "F2": "1 V at 1.91 Å and 3 Li (1 at 2.00, 1 at 2.10 and 1 at 2.28 Å)", "F3": "2 Li at 1.87 and 1.92 Å and 1 V at 1.91 Å"}, "shortest_distances_of_other_pairs_Å": {"Li–Li": 2.83, "Li–V": 3.01, "V–V": 3.57}, "lowest_mixture_of_other_formulas": [{"formula": "Li3VF6", "space_group": "C2/c", "share_of_atoms": 0.625, "formation_energy_eV_per_atom": -3.204, "structure_is_from": "the Materials Project"}, {"formula": "LiVF4", "space_group": "P2_1/c", "share_of_atoms": 0.375, "formation_energy_eV_per_atom": -3.208, "structure_is_from": "the Materials Project"}], "energy_above_that_mixture_meV_per_atom": 2}, "notes_on_the_results": {"notes": ["The lowest orders that were compared lie within 1 meV per magnetic atom of each other, so in this method the crystal would order only below about 10 K, if at all, unless other pairs of spins couple more strongly.", "Through its 6 F, Li shares a face with 1 Li, edges with 1 Li and 2 V, and corners with 4 Li (Li–F–Li 121 to 123°) and 3 V. Through its 6 F, V shares edges with 4 Li, and corners with 6 Li and 2 V (V–F–V 124°).", "Learned potentials relaxed some other structures of this formula and put them higher, and DFT didn't calculate them, so one may still be lower. Of those with another symmetry than this one, the nearest are in space groups P2_1/c and Pna2_1, and are estimated to lie about 45 and 60 meV per atom higher.", "Occupations of the d shells' natural orbitals, out of 1 for each spin, with U = 1 eV on V: V, majority 0.99 × 2, 0.23, 0.17, 0.12 and minority 0.20, 0.16, 0.10, 0.07, 0.06.", "The electrons with a U may settle in several states, and this is the lowest that a search found in this cell.", "The band gap is direct, at the zone-boundary point k = (0.5, 0.5, −0.5). The conduction bands are as low at the zone-boundary point k = (0.5, 0.5, 0), to within 0.01 eV. Here k is in the reciprocal axes of the conventional cell."]}, "run_times": {"relaxation_and_ground_state": ["r²SCAN+U single point, 20 runs: from 4 s (16 atoms, 45 k-points, spin-polarised, light settings) to 37 s (32 atoms, 24 k-points, spin-polarised, light settings) on 4 vCPUs, summing to 5.3 min.", "r²SCAN+U single point (16 atoms, 240 k-points, spin-polarised): 4 s on one H100 GPU.", "r²SCAN+U search for the lowest filling of the orbitals, 2 runs (16 atoms, 15 k-points, spin-polarised, light settings): 13 to 95 s each on 4 vCPUs (Intel Xeon).", "r²SCAN+U relaxation (16 atoms, 60 k-points, spin-polarised, 7 steps): 24 s on 4 vCPUs (Intel Xeon 6975P-C).", "r²SCAN+U single point with band energies, 2 runs (16 atoms, 240 k-points, spin-polarised): 21 s (bands at 196 k-points) and 36 s (bands at 81 k-points) on 16 vCPUs.", "Together these used 45 vCPU-minutes and 4 s of an H100."]}}